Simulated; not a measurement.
{"formula": "RbYMgBr6", "space_group": "P-31c", "property": "relaxed structure and formation energy", "method": {"name": "r²SCAN+rVV10", "program": "dft"}, "notes": ["A learned potential took the relaxation's first steps, and DFT finished it. No distortion of lower symmetry was looked for, except any that an order of spins or orbitals brings, so the crystal may be unstable against one.", "The hull is built from a list of measured and predicted phases of these elements, in the same method. Most of those were relaxed by a learned potential and then loosely by DFT, which in a few left the potential's cell as it was.", "In our tests the cohesive energies of 22 transition metals missed by 0.4 eV per atom on average, and a compound carries its elements' errors in proportion.", "Our list of phases has no other structure of this formula, so none was compared.", "The gap of a halide in r²SCAN+rVV10 is typically 25 to 35% too narrow, by our tests."], "structure": {"cell": {"a": 7.082, "c": 14.676}, "sites": [["Rb", "2b", 0, 0, 0], ["Y", "2c", "1/3", "2/3", 0.25], ["Mg", "2d", "2/3", "1/3", 0.25], ["Br", "12i", 0.0122, 0.3785, 0.6424]], "relaxed_in": "r²SCAN+rVV10", "before_relaxation": {"source": "a calculated one from the Alexandria database", "space_group": "P-31c", "cell": {"a": 7.175, "c": 15.449}, "sites": [["Rb", "2b", 0, 0, 0], ["Y", "2c", "1/3", "2/3", 0.25], ["Mg", "2d", "2/3", "1/3", 0.25], ["Br", "12i", 0.0112, 0.3794, 0.6468]]}}, "values": {"formation_energy_eV_per_atom": -1.962, "energy_above_hull_meV_per_atom": 27, "cohesive_energy_eV_per_atom": 3.73, "band_gap_eV": 4.82, "gap_is_direct": false, "least_direct_gap_eV": 4.84, "density_g_per_cm3": 3.53, "volume_Å3_per_atom": 35.41, "magnetic_order": "none", "dimensions_of_bonding": 3, "is_polar": false, "nearest_neighbours_Å": {"Mg–Br": 2.68, "Y–Br": 2.79, "Rb–Br": 3.37}, "neighbours": {"Rb": "6 Br at 3.37 Å [RbBr₆ octahedron, angles 86 to 94°]", "Y": "6 Br at 2.79 Å [YBr₆ octahedron, angles 81 to 97°]", "Mg": "6 Br at 2.68 Å [MgBr₆ octahedron, angles 85 to 98°]", "Br": "1 Mg at 2.68 Å, 1 Y at 2.79 Å and 1 Rb at 3.37 Å"}, "lowest_mixture_of_other_formulas": [{"formula": "RbY2Br7", "space_group": "Pnma", "share_of_atoms": 0.37, "formation_energy_eV_per_atom": -2.134, "structure_is_by_analogy": true}, {"formula": "MgBr2", "space_group": "P-3m1", "share_of_atoms": 0.333, "formation_energy_eV_per_atom": -1.71, "structure_is_from": "the Materials Project"}, {"formula": "Rb2YBr5", "space_group": "Pnma", "share_of_atoms": 0.296, "formation_energy_eV_per_atom": -2.122, "structure_is_by_analogy": true}], "energy_above_that_mixture_meV_per_atom": 27}, "notes_on_the_results": {"notes": ["Through its 6 Br, Y shares edges with 3 Mg. Through its 6 Br, Mg shares edges with 3 Y. That count leaves out Rb.", "The formation energy is relative to bcc Rb, hcp Y (ferromagnetic in r²SCAN+rVV10, unlike the real metal; the moments lower that metal by about 40 meV per Y atom), hcp Mg and solid Br₂.", "No moments survive from a start with parallel spins.", "The band gap is indirect, from M to Γ. The least direct gap lies at Γ."], "on_the_method": {"known_error": "On compounds with a large volume per atom in our tests, it missed measured formation enthalpies by 0.06 eV per atom and volumes by 1.7% on average. Its competing phases and elements may have used any of our builds. Put on one zero, their energies agreed within 0.13 meV per atom in nine of ten, but about one magnetic run in fifty ended in another state."}}, "run_times": {"relaxation_and_ground_state": ["The learned potential PET-MAD, first guess at the structure, which DFT may not use (18 atoms): 14 s on 4 vCPUs (AMD EPYC).", "r²SCAN+rVV10 single point (18 atoms, 32 k-points, spin-polarised): 16 s on 16 vCPUs (Intel Xeon).", "r²SCAN+rVV10 relaxation, 2 runs (18 atoms): 14 s (75 k-points, 2 steps) and 15 s (32 k-points, 7 steps) on 16 vCPUs.", "r²SCAN+rVV10 single point with band energies, 2 runs (18 atoms, 32 k-points): 5 s (bands at 9 k-points) and 15 s (bands at 29 k-points) on 16 vCPUs.", "Together these used 18 vCPU-minutes."]}}